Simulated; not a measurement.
{"formula": "KIn2AcBr6", "space_group": "R3", "property": "relaxed structure and formation energy", "method": {"name": "r²SCAN+rVV10", "program": "dft", "known_error": "On compounds with a large volume per atom in our tests, it missed measured formation enthalpies by 0.06 eV per atom and volumes by 1.7% on average."}, "notes": ["A learned potential took the relaxation's first steps, and DFT finished it. No distortion of lower symmetry was looked for, except any that an order of spins or orbitals brings, so the crystal may be unstable against one.", "The values with spin–orbit coupling rest on a further run, with no atom moved. All the others leave it out.", "The hull is built from a list of measured and predicted phases of these elements, in the same method. Most of those were relaxed by a learned potential and then loosely by DFT, which in a few left the potential's cell as it was.", "A label such as In1 counts that element's sites, in the structure's order.", "The formation energy is relative to bcc K, fcc In, fcc Ac and solid Br₂.", "Our list of phases has no other structure of this formula, so none was compared.", "Actinium has no stable isotope, so this crystal is radioactive.", "The gap of a halide in r²SCAN+rVV10 is typically 25 to 35% too narrow, by our tests."], "caution": "Some of these results are doubtful; see the notes after them.", "structure": {"cell": {"a": 8.392, "c": 18.939}, "sites": [["K", "3a", 0, 0, 0], ["In", "3a", 0, 0, 0.2292], ["In", "3a", 0, 0, 0.7436], ["Ac", "3a", 0, 0, 0.5176], ["Br", "9b", 0.0199, 0.4016, 0.7819], ["Br", "9b", 0.0008, 0.73, 0.6252]], "relaxed_in": "r²SCAN+rVV10", "before_relaxation": {"source": "a calculated one from the Alexandria database", "space_group": "R3", "cell": {"a": 8.306, "c": 21.505}, "sites": [["K", "3a", 0, 0, 0], ["In", "3a", 0, 0, 0.2043], ["In", "3a", 0, 0, 0.7088], ["Ac", "3a", 0, 0, 0.5072], ["Br", "9b", 0.0057, 0.3815, 0.7705], ["Br", "9b", 0.007, 0.7231, 0.6001]]}}, "values": {"formation_energy_eV_per_atom": -1.561, "energy_above_hull_meV_per_atom": 96, "cohesive_energy_eV_per_atom": 3.46, "band_gap_eV": 3.5, "gap_is_direct": false, "least_direct_gap_eV": 3.67, "density_g_per_cm3": 4.21, "volume_Å3_per_atom": 38.5, "magnetic_order": "none", "formation_energy_with_spin_orbit_eV_per_atom": -1.554, "band_gap_with_spin_orbit_eV": 3.44, "least_direct_gap_with_spin_orbit_eV": 3.58, "dimensions_of_bonding": 3, "is_polar": true, "nearest_neighbours_Å": {"Ac–Br": 3.02, "In–Br": 3.19, "K–Br": 3.19}, "neighbours": {"K": "6 Br (3 at 3.19 and 3 at 3.28 Å)", "In1": "6 Br (3 at 3.27 and 3 at 3.32 Å)", "In2": "6 Br (3 at 3.19 and 3 at 3.37 Å)", "Ac": "6 Br (3 at 3.02 and 3 at 3.05 Å) [AcBr₆ octahedron, angles 80 to 103°]", "Br1": "1 Ac at 3.02 Å, 2 In at 3.27 and 3.37 Å and 1 K at 3.28 Å", "Br2": "1 Ac at 3.05 Å, 1 K at 3.19 Å and 2 In at 3.19 and 3.32 Å"}, "lowest_mixture_of_other_formulas": [{"formula": "InBr", "space_group": "Cmcm", "share_of_atoms": 0.4, "formation_energy_eV_per_atom": -0.741, "structure_is_from": "the Materials Project"}, {"formula": "K2AcBr5", "space_group": "Pnma", "share_of_atoms": 0.4, "formation_energy_eV_per_atom": -2.205, "structure_is_by_analogy": true}, {"formula": "AcBr3", "space_group": "P6_3/m", "share_of_atoms": 0.2, "formation_energy_eV_per_atom": -2.394, "structure_is_from": "the Materials Project"}], "energy_above_that_mixture_meV_per_atom": 96}, "notes_on_the_results": {"notes": ["The crystal's relaxation moved far from the starting structure.", "Through its 6 Br, In1 shares edges with 3 Ac, and corners with 6 In (In–Br–In 116 to 132°). Through its 6 Br, In2 shares a face with 1 Ac, and corners with 6 In (In–Br–In 116 to 132°) and 3 Ac. Through its 6 Br, Ac shares a face with 1 In, edges with 3 In, and corners with 3 In. That count leaves out K.", "No moments survive from a start with parallel spins.", "The band gap is indirect, from Γ to a point near k = (0.16, 0.37, 0.91). The least direct gap lies at a point near k = (0.14, 0.3, 1). Here k is in the reciprocal axes of the conventional cell."]}, "run_times": {"relaxation_and_ground_state": ["The learned potential PET-MAD, first guess at the structure, which DFT may not use (10 atoms): 12 s on 4 vCPUs (Intel Xeon).", "r²SCAN+rVV10 single point, 2 runs (10 atoms, 3×3×3 k-mesh): 25 s and 1.8 min (spin-polarised) on 4 vCPUs (Intel Xeon).", "r²SCAN+rVV10 relaxation, 2 runs (10 atoms): 12 s (98 k-points, 2 steps) and 4.4 min (3×3×3 k-mesh, 18 steps) on 16 vCPUs.", "r²SCAN+rVV10 relaxation (10 atoms, 3×3×3 k-mesh, 2 steps): 75 s on 4 vCPUs (Intel Xeon).", "r²SCAN+rVV10 single point with band energies, 3 runs (10 atoms, 3×3×3 k-mesh): from 21 s (bands at 47 k-points) to 21 s (bands at 60 k-points) on 16 vCPUs (Intel Xeon), summing to 63 s.", "r²SCAN+rVV10 single point with band energies (10 atoms, 3×3×3 k-mesh, bands at 30 k-points): 46 s on 4 vCPUs (Intel Xeon).", "r²SCAN+rVV10+SOC single point with band energies (10 atoms, 3×3×3 k-mesh, bands at 12 k-points): 60 s on 16 vCPUs (Intel Xeon).", "Together these used 2.1 vCPU-hours."]}}